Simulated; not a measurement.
{"formula": "Co2NiGa8", "space_group": "Cmmm", "property": "Bader charges", "method": {"name": "r²SCAN, with Bader's analysis of the density", "program": "our DFT code", "known_error": "In our tests on over 100 crystals, our DFT code's and VASP's mean charges of an element differed by 0.01 e in the median, and by about 0.3 e at most, in perchlorates, where our DFT code's match a calculation with all the electrons."}, "notes": ["Sites are numbered by element in the order of the structure's list, and are given only where an element's atoms differ by 0.05 e or more.", "A Bader charge is not an oxidation state: in a salt it's usually smaller, and in an alloy it also counts how the atoms share the space.", "Our own script averages the atoms' charges, and gives any maximum of the density on a bond between two like atoms of a non-metal or metalloid to those atoms.", "Electrons between the atoms, as in an electride, count as an atom's unless the density has a maximum there.", "The remaining notes are on the crystal's structure and ground state.", "r²SCAN puts the magnetic metals Cr, Fe and Co too low in energy beside many of their compounds, so one that has been made can seem unstable, most of all where that element is among its competing phases."], "values": {"mean_charges_e": {"Co": -0.54, "Ni": -0.39, "Ga": 0.18}, "charges_of_unlike_sites_e": {"Ga1": 0.25, "Ga2": 0.11, "Ga3": 0.19}, "mean_basin_volumes_Å3": {"Co": 13.3, "Ni": 12.6, "Ga": 16.6}}, "structure": {"cell": {"a": 8.021, "b": 10.56, "c": 4.055}, "sites": [["Co", "4i", 0, 0.2475, 0], ["Ni", "2a", 0, 0, 0], ["Ga", "4j", 0, 0.1293, 0.5], ["Ga", "4j", 0, 0.3816, 0.5], ["Ga", "8p", 0.2411, 0.3754, 0]], "relaxed_in": "r²SCAN", "starting_structure": "a calculated one from the Alexandria database"}, "ground_state": {"method": "r²SCAN", "program": "our DFT code", "energy_above_hull_meV_per_atom": 67, "magnetic_order": "none"}, "run_times": {"this_property": ["Our DFT code, r²SCAN single point with Bader charges (11 atoms, 504 k-points): 52 s on 4 vCPUs (Intel Xeon)."]}}